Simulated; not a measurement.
{"formula": "InHf4Te8", "space_group": "R-3m", "property": "relaxed structure and formation energy", "method": {"name": "r²SCAN+rVV10", "program": "dft"}, "notes": ["A learned potential took the relaxation's first steps, and DFT finished it. No distortion of lower symmetry was looked for, except any that an order of spins or orbitals brings, so the crystal may be unstable against one.", "The values with spin–orbit coupling rest on a further run, with no atom moved. All the others leave it out.", "The hull is built from a list of measured and predicted phases of these elements, in the same method. Most of those were relaxed by a learned potential and then loosely by DFT, which in a few left the potential's cell as it was.", "In our tests the cohesive energies of 22 transition metals missed by 0.4 eV per atom on average, and a compound carries its elements' errors in proportion.", "The states at the Fermi level are averaged over about 0.1 eV.", "A label such as Hf1 counts that element's sites, in the structure's order.", "The formation energy is relative to fcc In, hcp Hf and trigonal Te.", "Our list of phases has no other structure of this formula, so none was compared."], "values": {"formation_energy_eV_per_atom": -0.86, "energy_above_hull_meV_per_atom": 45, "cohesive_energy_eV_per_atom": 4.66, "band_gap_eV": 0.0, "states_at_fermi_level_per_eV_per_atom": 0.34, "unenhanced_sommerfeld_coefficient_mJ_per_K2_per_mol_of_atoms": 0.8, "density_g_per_cm3": 7.18, "volume_Å3_per_atom": 32.89, "magnetic_order": "none", "formation_energy_with_spin_orbit_eV_per_atom": -0.853, "band_gap_with_spin_orbit_eV": 0.0, "states_at_fermi_level_with_spin_orbit_per_eV_per_atom": 0.35, "dimensions_of_bonding": 3, "is_polar": false, "nearest_neighbours_Å": {"Hf–Te": 2.87, "In–Te": 3.16}, "neighbours": {"In": "6 Te at 3.16 Å [InTe₆ octahedron, angles 79 to 101°]", "Hf1": "6 Te at 2.87 Å [HfTe₆ octahedron, angles 87 to 93°]", "Hf2": "6 Te (2 at 2.89 and 4 at 2.90 Å) [HfTe₆ octahedron, angles 87 to 93°]", "Te1": "3 Hf at 2.89 Å", "Te2": "3 Hf (1 at 2.87 and 2 at 2.90 Å) and 1 In at 3.16 Å"}, "shortest_distances_of_other_pairs_Å": {"Hf–Hf": 3.98}, "lowest_mixture_of_other_formulas": [{"formula": "HfTe2", "space_group": "P-3m1", "share_of_atoms": 0.923, "formation_energy_eV_per_atom": -0.981, "structure_is_from": "the Materials Project"}, {"formula": "In", "share_of_atoms": 0.077}], "energy_above_that_mixture_meV_per_atom": 45}, "structure": {"cell": {"a": 7.964, "c": 23.35}, "sites": [["In", "3a", 0, 0, 0], ["Hf", "3b", 0, 0, 0.5], ["Hf", "9d", 0.5, 0, 0.5], ["Te", "6c", 0, 0, 0.2416], ["Te", "18h", 0.1649, 0.8351, 0.575]], "relaxed_in": "r²SCAN+rVV10", "before_relaxation": {"source": "a calculated one from the Alexandria database", "space_group": "R-3m", "cell": {"a": 7.967, "c": 24.938}, "sites": [["In", "3a", 0, 0, 0], ["Hf", "3b", 0, 0, 0.5], ["Hf", "9d", 0.5, 0, 0.5], ["Te", "6c", 0, 0, 0.2374], ["Te", "18h", 0.1656, 0.8344, 0.5711]]}}, "notes_on_the_results": {"notes": ["Through its 6 Te, In shares edges with 6 Hf, and corners with 6 Hf. Through its 6 Te, Hf1 shares edges with 6 Hf, and corners with 6 In. Through its 6 Te, Hf2 shares edges with 2 In and 6 Hf.", "No lower state came from starting with parallel spins."], "on_the_method": {"known_error": "On compounds with a large volume per atom in our tests, it missed measured formation enthalpies by 0.06 eV per atom and volumes by 1.7% on average. Its competing phases and elements may have used any of our builds. Put on one zero, their energies agreed within 0.13 meV per atom in nine of ten, but about one magnetic run in fifty ended in another state."}}, "run_times": {"relaxation_and_ground_state": ["The learned potential PET-MAD, first guess at the structure, which DFT may not use (13 atoms): 19 s on 4 vCPUs (Intel Xeon).", "r²SCAN+rVV10 single point, 2 runs (13 atoms): 19 s (108 k-points, light settings) and 22 s (25 k-points, spin-polarised) on 4 vCPUs (Intel Xeon).", "r²SCAN+rVV10 single point, 3 runs (13 atoms): from 6 s (108 k-points, spin-polarised, light settings) to 23 s (245 k-points) on 16 vCPUs, summing to 36 s.", "r²SCAN+rVV10 relaxation, 2 runs (13 atoms, 108 k-points): 8 s (2 steps) and 20 s (7 steps) on 16 vCPUs (AMD EPYC).", "r²SCAN+rVV10 single point with band energies (13 atoms, 100 k-points, bands at 90 k-points): 18 s on 16 vCPUs (AMD EPYC).", "r²SCAN+rVV10 single point with density of states (13 atoms, 4×4×4 k-mesh, 8×8×8 k-mesh for the density of states): 45 s on 16 vCPUs (Intel Xeon).", "r²SCAN+rVV10+SOC single point with density of states (13 atoms, 4×4×4 k-mesh, 8×8×8 k-mesh for the density of states): 65 s on 16 vCPUs (Intel Xeon).", "Together these used 55 vCPU-minutes."]}}